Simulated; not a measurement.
{"material": "P6/mmm SrPd₅(0001) on Fm-3m DyH₂(111)", "family": "joints between two conductors", "design": {"substrate": "DyH2", "film": "SrPd5", "fit": 1}, "method": "One abrupt interface between two stoichiometric slabs in vacuum, at 0 K, with the film strained to the substrate. Indices are on the axes of each space group's standard setting. Each crystal was relaxed beforehand in r²SCAN+rVV10 in VASP. The learned potential PET-MAD ranked its faces and endings, and with D3 chose the arrangement, and but for magnetic metals and some other magnets set the film's thinning and inner displacements and each slab's far face, which DFT holds as they are. r²SCAN+rVV10 in our DFT code (PAW, 480 eV, dipole correction) relaxed up to 6 Å on each side of the interface, and the same atoms of each slab alone, for up to three pairs of endings. The values are those of the pair with the highest work of separation less the cost of its two cuts, which is the potential's less what the bare slabs gain in DFT.", "check_against_measurements": {"summary": "The works were compared with published values for 30 pairs. The 6 pairs of solid elements, whose values rest on estimated surface energies, were 0.27 J/m² off (root mean square), but the 24 of a metal on a carbide, nitride or boride, mostly measured as liquid drops and then raised by 28% (the median by which the solid metals' calculated surface energies exceed their liquids' measured surface tensions), were 1.3 J/m² too high on average, and their differences hardly beat predicting none (1.15 against 1.26 J/m²). The work functions of 41 faces, nearly all of elements, were 0.31 eV off, and 0.11 eV too low on average. Works between other compounds, and the distance, are unchecked. About a fifth of the library was added after this comparison: most of its magnets, ordered alloys and semimetals, every crystal of over 24 atoms, and those with Pr, Nd or a noble gas.", "properties": {"work of separation": {"bar": "missed, with an error in a change of 1.18 J/m², against a bar of 0.45 and 1.44 for predicting no change", "least_change_taken_as_resolved": "1.45 J/m²"}, "contact potential": {"bar": "missed, with an error in a change of 0.41 eV, against a bar of 0.30 and 0.82 for predicting no change", "least_change_taken_as_resolved": "0.45 eV"}}}, "known_limit": "Where our DFT code holds a lanthanide's 4f shell in the core, it uses pslibrary's PAW files with an added f projector. That projector was set by agreement with VASP, so a repeat in VASP isn't wholly independent.", "warnings": ["The 4f electrons of Dy are held in the core, as for a trivalent atom, by pslibrary's PAW files with an added f projector that was set by agreement with VASP.", "Nothing tests how far the two crystals would react in time, or whether this interface could be grown. Other faces, endings or oxygen contents can give very different values."], "caution": "Some of these results are doubtful; see the notes after them.", "substrate": {"formula": "DyH2", "space_group": "Fm-3m", "lattice_lengths_A": [5.168, 5.168, 5.168], "face": "(111)", "cells_in_the_ending": 1, "outer_planes_before_relaxing": "H, Dy at 0.7 Å, H at 1.5 Å, H at 3.0 Å", "on_the_relaxed_bare_face": "each element's outermost atom lies at a depth of 0.0 Å for H and 0.9 Å for Dy", "bare_work_function_eV": 2.97}, "film": {"formula": "SrPd5", "space_group": "P6/mmm", "lattice_lengths_A": [5.387, 5.387, 4.39], "face": "(0001)", "cells_in_the_ending": 1, "outer_planes_before_relaxing": "Pd₃, SrPd₂ at 2.2 Å", "on_the_relaxed_bare_face": "each element's outermost atom lies at a depth of 0.0 Å for Pd and 2.0 Å for Sr", "note": "The lattice lengths are the unstrained crystal's, and the bare levels the strained film's.", "bare_work_function_eV": 5.07}, "fit": "4 cells of SrPd₅(0001) on 9 of DyH₂(111), with [2-1-10] along [10-1], in 104.1 Å² and 180 atoms; the film is strained by +1.8% and +1.8% in the plane and −1.3% along its normal", "values": {"work_of_separation_J_per_m2": 3.02, "shortest_distance_across_A": 1.76, "contact_potential_eV": 2.1}, "standard_errors": {}, "definitions": {"work_of_separation_J_per_m2": "The energy to part the interface into two relaxed slabs, with the film still strained.", "shortest_distance_across_A": "The shortest distance between an atom of the substrate and one of the film.", "contact_potential_eV": "The film's work function less the substrate's, on the bare faces that join."}, "search": ["the learned potential PET-MAD, with D3's dispersion, relaxed 32 placings of 2 pairs of endings, and has a work of separation of 3.18 J/m² for this one", "DyH₂ ends, before relaxing and in one cell of its face, in H, Dy at 0.7 Å, H at 1.5 Å, H at 3.0 Å", "SrPd₅ ends, before relaxing and in one cell of its face, in Pd₃, SrPd₂ at 2.2 Å", "the potential has no spin, and was given Y in place of Dy"], "other_endings": ["in the same DFT with SrPd₅ ending in SrPd₂, Pd₃ at 2.2 Å, which ranks 0.71 J/m² behind: contact potential +0.91 eV and work of separation 2.32 J/m², with a bare work function of 3.87 eV for SrPd₅ and Pd–H nearest across (its joined cell's furthest atom, of Sr, moved 0.82 Å)"], "bonding": "shortest distance across 1.76 Å (Pd–H, the film's atom first); contacts within 1.17 times their covalent radii and 0.7 Å of both atoms' shortest: Pd–H 5.8 per nm² at 1.76–1.79 Å, Pd–Dy 8.6 per nm² at 2.56–2.87 Å", "structure": {"cell_A": [[10.964, 0.0, 0.0], [-5.482, 9.495, 0.0], [0.0, 0.0, 38.4]], "symbols": "H Dy H H Dy H H Dy H H Dy H H Dy H H Dy H H Dy H H Dy H H Dy H H Dy H H Dy H H Dy H H Dy H H Dy H H Dy H H Dy H H Dy H H Dy H H Dy H H Dy H H Dy H H Dy H H Dy H H Dy H H Dy H H Dy H H Dy H H Dy H H Dy H H Dy H H Dy H H Dy H H Dy H H Dy H H Dy H H Dy H Sr Pd Pd Pd Pd Pd Sr Pd Pd Pd Pd Pd Sr Pd Pd Pd Pd Pd Sr Pd Pd Pd Pd Pd Sr Pd Pd Pd Pd Pd Sr Pd Pd Pd Pd Pd Sr Pd Pd Pd Pd Pd Sr Pd Pd Pd Pd Pd Sr Pd Pd Pd Pd Pd Sr Pd Pd Pd Pd Pd Sr Pd Pd Pd Pd Pd Sr Pd Pd Pd Pd Pd", "substrate_atoms": 108, "positions_from_the_learned_potential_A": [[-0.01, 2.11, 7.66], [5.47, 9.49, 8.59], [1.82, 1.05, 9.27], [5.47, 9.49, 10.78], [1.82, 1.05, 11.56], [-0.01, 2.11, 12.31], [1.81, 1.04, 13.81], [-0.0, 2.08, 14.56], [5.48, 9.49, 15.38], [-0.01, 2.0, 16.82], [5.47, 9.44, 17.75], [1.86, 1.08, 18.13], [-1.83, 5.28, 7.66], [9.13, 3.16, 8.59], [-0.01, 4.22, 9.27], [9.13, 3.16, 10.78], [-0.01, 4.22, 11.56], [-1.84, 5.27, 12.31], [-0.01, 4.22, 13.82], [-1.84, 5.28, 14.57], [9.13, 3.17, 15.3], [-1.92, 5.33, 16.84], [-1.79, 3.18, 17.57], [0.0, 4.22, 16.72], [-3.66, 8.44, 7.66], [7.3, 6.33, 8.59], [-1.84, 7.38, 9.27], [7.3, 6.33, 10.78], [-1.83, 7.38, 11.56], [-3.66, 8.44, 12.31], [-1.85, 7.38, 13.82], [-3.66, 8.43, 14.58], [7.31, 6.33, 15.38], [-3.6, 8.47, 16.8], [7.26, 6.36, 17.77], [-1.78, 7.41, 18.17], [3.65, 2.11, 7.66], [-1.83, 9.49, 8.59], [5.47, 1.05, 9.27], [-1.84, 9.49, 10.78], [5.48, 1.05, 11.56], [3.65, 2.11, 12.31], [5.49, 1.05, 13.8], [3.66, 2.11, 14.51], [3.66, 0.0, 15.29], [3.65, 2.11, 16.72], [3.68, 0.02, 17.55], [5.47, 1.06, 18.07], [1.82, 5.28, 7.66], [1.82, 3.16, 8.59], [3.64, 4.22, 9.27], [1.82, 3.16, 10.78], [3.65, 4.22, 11.56], [1.82, 5.27, 12.31], [3.66, 4.24, 13.81], [1.85, 5.29, 14.55], [1.83, 3.16, 15.24], [1.92, 5.34, 16.81], [1.83, 3.16, 17.48], [3.65, 4.18, 18.14], [-0.01, 8.44, 7.66], [-0.01, 6.33, 8.59], [1.82, 7.38, 9.27], [-0.01, 6.33, 10.78], [1.82, 7.38, 11.56], [-0.01, 8.44, 12.31], [1.84, 7.39, 13.81], [-0.0, 8.44, 14.52], [-0.0, 6.33, 15.28], [-0.0, 8.42, 16.73], [0.01, 6.3, 17.55], [1.78, 7.41, 18.18], [7.3, 2.11, 7.66], [1.82, 9.49, 8.59], [9.12, 1.05, 9.27], [1.82, 9.49, 10.78], [9.13, 1.05, 11.56], [7.3, 2.11, 12.31], [9.14, 1.04, 13.82], [7.31, 2.11, 14.53], [7.3, 0.01, 15.29], [7.34, 2.13, 16.74], [7.27, 0.02, 17.55], [9.09, 1.09, 18.18], [5.48, 5.28, 7.66], [5.47, 3.16, 8.59], [7.3, 4.22, 9.27], [5.47, 3.16, 10.78], [7.3, 4.22, 11.56], [5.47, 5.27, 12.31], [7.3, 4.24, 13.82], [5.48, 5.28, 14.58], [5.48, 3.16, 15.29], [5.48, 5.21, 16.8], [5.48, 3.13, 17.55], [7.31, 4.17, 18.18], [3.65, 8.44, 7.66], [3.65, 6.33, 8.59], [5.47, 7.38, 9.27], [3.65, 6.33, 10.78], [5.48, 7.38, 11.56], [3.65, 8.44, 12.31], [5.48, 7.39, 13.84], [3.66, 8.44, 14.57], [3.66, 6.33, 15.37], [3.59, 8.48, 16.8], [3.7, 6.36, 17.75], [5.48, 7.39, 16.91], [2.66, 5.82, 30.41], [5.4, 4.24, 30.74], [2.66, 2.66, 30.74], [2.66, 1.07, 28.56], [6.77, 3.45, 28.56], [4.04, 3.45, 28.56], [2.66, 5.82, 26.33], [5.4, 4.24, 26.42], [2.66, 2.65, 26.42], [2.68, 1.07, 24.25], [6.75, 3.44, 24.26], [4.05, 3.43, 24.25], [2.66, 5.83, 22.22], [5.39, 4.18, 22.05], [2.72, 2.63, 22.05], [2.43, 1.11, 19.81], [6.9, 3.62, 19.84], [3.89, 3.64, 19.81], [-2.82, 5.82, 30.41], [-0.08, 4.24, 30.74], [8.15, 2.66, 30.74], [8.15, 1.07, 28.56], [1.29, 3.45, 28.56], [-1.45, 3.45, 28.56], [-2.82, 5.82, 26.33], [-0.08, 4.24, 26.42], [8.14, 2.65, 26.42], [8.13, 1.06, 24.27], [1.32, 3.43, 24.29], [-1.47, 3.43, 24.25], [-2.79, 5.8, 22.25], [0.0, 4.22, 22.22], [7.98, 2.55, 22.09], [8.39, 1.1, 19.83], [1.19, 3.5, 19.98], [-1.43, 3.49, 20.15], [5.4, 1.07, 30.41], [2.66, 8.99, 30.74], [-0.08, 7.41, 30.74], [-0.08, 5.82, 28.56], [4.03, 8.19, 28.56], [1.29, 8.19, 28.56], [5.4, 1.07, 26.33], [2.66, 8.99, 26.42], [-0.08, 7.4, 26.42], [-0.08, 5.85, 24.26], [4.03, 8.2, 24.24], [1.29, 8.21, 24.27], [5.36, 1.09, 21.89], [2.59, 9.02, 22.05], [-0.07, 7.58, 22.07], [-0.14, 5.77, 20.11], [4.07, 8.17, 19.92], [1.39, 7.96, 19.83], [-0.08, 1.07, 30.41], [-2.82, 8.99, 30.74], [5.4, 7.41, 30.74], [5.41, 5.82, 28.56], [-1.45, 8.19, 28.56], [-4.19, 8.19, 28.56], [-0.08, 1.07, 26.33], [-2.82, 8.99, 26.42], [5.4, 7.4, 26.42], [5.4, 5.81, 24.25], [-1.45, 8.22, 24.26], [-4.18, 8.2, 24.25], [-0.09, 1.09, 22.23], [-2.78, 9.02, 22.05], [5.42, 7.4, 22.11], [5.42, 5.86, 19.92], [-1.54, 8.0, 19.84], [-4.21, 8.18, 19.92]], "relaxed_positions_A": [[-0.01, 2.11, 7.66], [5.47, 9.49, 8.59], [1.82, 1.05, 9.27], [5.47, 9.49, 10.78], [1.82, 1.05, 11.56], [-0.01, 2.11, 12.31], [1.81, 1.04, 13.8], [-0.01, 2.07, 14.53], [5.47, 9.47, 15.37], [-0.01, 1.98, 16.8], [5.48, 9.41, 17.72], [1.85, 1.06, 18.04], [-1.83, 5.28, 7.66], [9.13, 3.16, 8.59], [-0.01, 4.22, 9.27], [9.13, 3.16, 10.78], [-0.01, 4.22, 11.56], [-1.84, 5.27, 12.31], [-0.01, 4.22, 13.81], [-1.86, 5.29, 14.54], [9.12, 3.16, 15.29], [-1.93, 5.33, 16.83], [-1.78, 3.18, 17.57], [0.0, 4.21, 16.7], [-3.66, 8.44, 7.66], [7.3, 6.33, 8.59], [-1.84, 7.38, 9.27], [7.3, 6.33, 10.78], [-1.83, 7.38, 11.56], [-3.66, 8.44, 12.31], [-1.84, 7.38, 13.8], [-3.65, 8.44, 14.54], [7.29, 6.33, 15.39], [-3.6, 8.46, 16.76], [7.24, 6.36, 17.76], [-1.8, 7.41, 18.07], [3.65, 2.11, 7.66], [-1.83, 9.49, 8.59], [5.47, 1.05, 9.27], [-1.84, 9.49, 10.78], [5.48, 1.05, 11.56], [3.65, 2.11, 12.31], [5.48, 1.05, 13.78], [3.66, 2.1, 14.49], [3.66, -0.01, 15.26], [3.64, 2.11, 16.68], [3.7, 0.02, 17.49], [5.48, 1.05, 18.09], [1.82, 5.28, 7.66], [1.82, 3.16, 8.59], [3.64, 4.22, 9.27], [1.82, 3.16, 10.78], [3.65, 4.22, 11.56], [1.82, 5.27, 12.31], [3.65, 4.23, 13.8], [1.85, 5.3, 14.52], [1.83, 3.16, 15.22], [1.93, 5.34, 16.8], [1.82, 3.16, 17.45], [3.66, 4.18, 18.04], [-0.01, 8.44, 7.66], [-0.01, 6.33, 8.59], [1.82, 7.38, 9.27], [-0.01, 6.33, 10.78], [1.82, 7.38, 11.56], [-0.01, 8.44, 12.31], [1.83, 7.38, 13.8], [-0.0, 8.44, 14.5], [-0.01, 6.33, 15.28], [0.0, 8.39, 16.71], [0.0, 6.29, 17.54], [1.8, 7.4, 18.1], [7.3, 2.11, 7.66], [1.82, 9.49, 8.59], [9.12, 1.05, 9.27], [1.82, 9.49, 10.78], [9.13, 1.05, 11.56], [7.3, 2.11, 12.31], [9.14, 1.04, 13.8], [7.31, 2.1, 14.5], [7.3, -0.0, 15.27], [7.35, 2.13, 16.71], [7.26, 0.02, 17.51], [9.11, 1.06, 18.11], [5.48, 5.28, 7.66], [5.47, 3.16, 8.59], [7.3, 4.22, 9.27], [5.47, 3.16, 10.78], [7.3, 4.22, 11.56], [5.47, 5.27, 12.31], [7.3, 4.23, 13.81], [5.48, 5.27, 14.54], [5.48, 3.16, 15.26], [5.48, 5.21, 16.76], [5.48, 3.11, 17.5], [7.3, 4.18, 18.08], [3.65, 8.44, 7.66], [3.65, 6.33, 8.59], [5.47, 7.38, 9.27], [3.65, 6.33, 10.78], [5.48, 7.38, 11.56], [3.65, 8.44, 12.31], [5.48, 7.38, 13.82], [3.64, 8.44, 14.53], [3.67, 6.34, 15.37], [3.59, 8.47, 16.76], [3.72, 6.36, 17.72], [5.48, 7.38, 16.91], [2.66, 5.83, 30.35], [5.4, 4.24, 30.68], [2.66, 2.67, 30.68], [2.66, 1.08, 28.5], [6.77, 3.45, 28.5], [4.04, 3.45, 28.5], [2.66, 5.82, 26.27], [5.4, 4.24, 26.36], [2.66, 2.66, 26.36], [2.67, 1.08, 24.2], [6.76, 3.44, 24.22], [4.04, 3.44, 24.2], [2.68, 5.85, 22.13], [5.4, 4.11, 21.99], [2.72, 2.63, 21.99], [2.39, 1.11, 19.72], [6.9, 3.67, 19.75], [3.86, 3.67, 19.72], [-2.82, 5.83, 30.35], [-0.08, 4.24, 30.68], [8.15, 2.67, 30.68], [8.15, 1.08, 28.5], [1.29, 3.45, 28.5], [-1.45, 3.45, 28.5], [-2.82, 5.82, 26.27], [-0.08, 4.24, 26.36], [8.14, 2.66, 26.36], [8.14, 1.07, 24.22], [1.32, 3.43, 24.26], [-1.48, 3.45, 24.2], [-2.82, 5.82, 22.17], [0.05, 4.2, 22.18], [7.91, 2.52, 22.03], [8.44, 1.11, 19.75], [1.17, 3.51, 19.9], [-1.46, 3.52, 20.16], [5.4, 1.08, 30.35], [2.66, 8.99, 30.68], [-0.08, 7.41, 30.68], [-0.08, 5.83, 28.5], [4.03, 8.2, 28.5], [1.3, 8.2, 28.5], [5.4, 1.08, 26.27], [2.66, 8.99, 26.36], [-0.08, 7.41, 26.36], [-0.09, 5.85, 24.2], [4.02, 8.2, 24.2], [1.29, 8.2, 24.22], [5.34, 1.1, 21.62], [2.52, 9.07, 21.99], [-0.07, 7.65, 22.02], [-0.16, 5.79, 20.11], [4.07, 8.18, 19.89], [1.41, 7.92, 19.74], [-0.08, 1.08, 30.35], [-2.82, 8.99, 30.68], [5.41, 7.41, 30.68], [5.41, 5.83, 28.5], [-1.45, 8.2, 28.5], [-4.19, 8.2, 28.5], [-0.08, 1.08, 26.27], [-2.82, 8.99, 26.36], [5.4, 7.41, 26.36], [5.4, 5.81, 24.2], [-1.44, 8.22, 24.21], [-4.18, 8.2, 24.2], [-0.1, 1.07, 22.14], [-2.72, 9.05, 21.99], [5.39, 7.42, 22.08], [5.41, 5.87, 19.91], [-1.57, 7.99, 19.74], [-4.23, 8.17, 19.91]], "largest_force_eV_per_A": 0.041}, "notes_on_the_results": {"warnings": ["The joined cell has rearranged, moving an atom of H in DyH₂ by 1.6 Å, and another search could end elsewhere."]}, "run_times": ["structure search with the learned potential PET-MAD and D3 (180 atoms): 434 s on 16 vCPUs (AMD EPYC).", "r²SCAN+rVV10 relaxation of a slab in our DFT code, 5 runs (72 to 180 atoms): 78 to 682 s each on 16 vCPUs (AMD EPYC, Intel Xeon).", "r²SCAN+rVV10 single point of a slab in our DFT code, 5 runs (72 to 180 atoms): 56 to 651 s each on 16 vCPUs (AMD EPYC)."]}